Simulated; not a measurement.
{"formula": "Cu(HSeO3)2", "space_group": "P2_1/c", "property": "magnetic ordering temperature, exchange couplings and magnons", "method": {"name": "r²SCAN+U (U = 3 eV on Cu) fit to collinear orders' energies, with a classical Monte Carlo", "program": "The DFT code and UppASD 6.0.2", "known_error": "Our tests had too few crystals with such spins to give its error."}, "notes": ["The couplings are from the energies of collinear orders, with the relaxed crystal held. 18 runs were made, in cells of up to 44 atoms. The k-meshes have 16 to 36 points.", "The magnons are from linear spin-wave theory without anisotropy.", "Without a U, this fit gave KCuF₃ five times its measured temperature, so with spins on Cu its temperatures may be far too high.", "The Curie–Weiss temperature is much rougher than an ordering temperature, and can have the wrong sign where couplings compete.", "A coupling's neighbours are the number of such pairs that an atom of its first site has, on average.", "With the same couplings, quantum spins S would have mean-field and Curie–Weiss temperatures (S + 1)/S times as large as these classical ones.", "With a U the couplings and magnons may still be too strong. Classical spins order too low, which can hide that in the temperature.", "The remaining notes are on the crystal's structure and ground state.", "In our tests on ten oxides and oxychlorides of divalent Cu, the gap in r²SCAN with a U missed measured ones by 0.4 eV on average, and was from 1.0 too narrow to 0.4 too wide.", "r²SCAN+U can choose the wrong magnetic order, or give one to a crystal that really has none."], "structure": {"cell": {"a": 5.816, "b": 7.346, "c": 8.495, "beta": 130.63}, "sites": [["Cu", "2a", 0, 0, 0], ["H", "4e", 0.0714, 0.0958, 0.6666], ["Se", "4e", 0.3621, 0.6668, 0.2852], ["O", "4e", 0.0813, 0.7368, 0.037], ["O", "4e", 0.1652, 0.0167, 0.7909], ["O", "4e", 0.4207, 0.0499, 0.2448]], "relaxed_in": "r²SCAN+U (U = 3 eV on Cu)", "starting_structure": "a calculated one from the Materials Project"}, "values": {"neel_temperature_K": 21, "mean_field_temperature_K": 38, "curie_weiss_temperature_K": -36, "model_keeps_the_order": true, "magnon_bandwidth_meV": 20, "fastest_magnon_speed_km_per_s": 13, "slowest_magnon_speed_km_per_s": 1.7, "mean_spins_with_what_they_induce_μB": {"Cu": 1.0}, "chief_couplings": [{"pair": "Cu–Cu", "distance_Å": 5.62, "neighbours": 4, "spins": "parallel", "J_meV": 0.07}, {"pair": "Cu–Cu", "distance_Å": 5.76, "neighbours": 4, "spins": "opposed", "J_meV": -2.4}, {"pair": "Cu–Cu", "distance_Å": 5.82, "neighbours": 2, "spins": "opposed", "J_meV": 0.05}]}, "ground_state": {"method": "r²SCAN+U", "program": "dft", "energy_above_hull_meV_per_atom": 0, "magnetic_order": "antiferromagnetic"}, "notes_on_the_results": {"notes": ["They are fitted to E = −Σ J e·e over pairs of unit vectors, so a positive J favours parallel spins. There are 7 couplings, out to 9.4 Å, which take in those of longer bonds. Of the couplings, 4 are too small to tell from none, and taken as none. The fit has no separate term for one bond within that reach. The fit misses the energies by 0.03 meV per spin, where those energies span 9.9 meV per spin.", "All of one atom's couplings add up to: Cu +9.79 meV. In such a sum each counts as positive where it favours this order. In the model, parallel spins lie 9.5 meV per spin above this order, with the structure held.", "In the model this order is stable against every small turn, so no spiral, canting or other order lies lower."]}, "run_times": {"this_property": ["r²SCAN+U single point, 17 runs (spin-polarised): from 14 s (22 atoms, 36 k-points) to 31 s (44 atoms, 16 k-points) on 16 vCPUs, summing to 6.1 min.", "r²SCAN+U single point (22 atoms, 36 k-points, spin-polarised): 22 s on 4 vCPUs (AMD EPYC).", "UppASD, classical Heisenberg Monte Carlo temperature scan with the model's ground state and spin waves (4 spins and 20 couplings per cell, supercells of some thousands of spins): 36 s on 16 vCPUs (Intel Xeon).", "Together these used 1.8 vCPU-hours."]}}